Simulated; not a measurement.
{"formula": "Ba3Si4P6", "space_group": "P2_1/m", "property": "point defect", "of": {"defect": "Se on P's site", "site": ["P", "2e", 0.1036, 0.25, 0.413]}, "method": {"name": "r²SCAN supercell at one k-point, searched from several starting structures in PBEsol, corrected for its size, and set against HSE06's band edges", "program": "VASP 6.6.1, with our DFT code for the band edges and the permittivity, and pydefect 0.10.1 for the correction", "known_error": "Twenty donors' levels were 0.15 eV from measured ones on average, but the seven deeper than 0.1 eV were 0.4 off and the worst 1.4; formation energies were 0.5 eV off for Schottky and Frenkel pairs, nearly all in halides, and a like calculation of neutral oxygen vacancies was 0.8 eV off."}, "notes": ["Only the nearest neighbours are listed, so longer bonds may be left out."], "caution": "Some of these results are doubtful; see the notes after them.", "structure": {"cell": {"a": 7.548, "b": 7.334, "c": 11.597, "beta": 99.36}, "sites": [["Ba", "2e", 0.0016, 0.25, 0.0062], ["Ba", "2e", 0.4124, 0.25, 0.6481], ["Ba", "2e", 0.9083, 0.25, 0.6371], ["Si", "2e", 0.3228, 0.25, 0.2974], ["Si", "2e", 0.8261, 0.25, 0.2974], ["Si", "4f", 0.4773, 0.5785, 0.9097], ["P", "2e", 0.1036, 0.25, 0.413], ["P", "2e", 0.6031, 0.25, 0.4133], ["P", "4f", 0.2024, 0.5022, 0.8178], ["P", "4f", 0.2936, 0.0023, 0.1822]], "relaxed_in": "r²SCAN", "starting_structure": "a measured one from the Crystallography Open Database"}, "values": {"host_band_gap_eV": 1.08, "stable_charges": [1, 0], "transition_levels": [{"charges": "+1/0", "above_valence_band_eV": 1.07, "below_conduction_band_eV": 0.01, "kind": "shallow donor"}], "formation_energy_with_fermi_level_at_valence_band_top_eV": {"+1": 0.38, "0": 1.46}, "formation_energy_with_fermi_level_in_mid_gap_eV": 0.93, "growth_for_these_energies": {"favours_the_defect": "most", "chemical_potentials_from_elements_at_0_K_eV": {"Se": -2.02, "P": -0.39}, "in_equilibrium_with": ["solid BaSi₂P₂ (structure by analogy)", "solid BaSe from the Materials Project", "solid BaSi₇P₁₀ from OQMD"]}}, "ground_state": {"method": "r²SCAN", "program": "our DFT code", "energy_above_hull_meV_per_atom": 0, "magnetic_order": "none"}, "notes_on_the_results": {"notes": ["Charges from +1 to −1 were calculated, in a supercell of 52 atoms whose images lie 10.5 Å apart. There, at one mean-value k-point, away from Γ, VASP relaxed eleven defect structures with PBEsol, and then, with r²SCAN, the best at each charge that the defect held. A relaxation stops, often at its first step in the second functional, once it is predicted to gain under 4 meV more in the first or 8 meV in the second, and that gain is counted. One that runs out of steps may have up to 50 meV left. The size correction (after Kumagai and Oba) uses a static permittivity of 15 to 92 by axis. Of three sites it is on the one that is lowest at a charge of +1, by 0.10 and 0.10 eV in PBEsol. Its other charges were started only there, and on another site its levels may differ. Of the four sites that P has, only three were calculated.", "Aligned by the mean electrostatic potential, HSE06's valence-band top lies 0.29 eV below r²SCAN's, and its conduction-band bottom 0.14 eV above r²SCAN's, whose gap is 0.65 eV with the supercell's settings. Unless it is said below, a deep level stays put while those edges move, so its depth changes by that edge's shift.", "The level (+1/0) is shallow: no deeper state of its electron was found by a search that began in PBEsol, and a hydrogen-like model with a calculated band mass of 0.42 free-electron masses binds it by under 0.01 eV.", "At a charge of +1, it has 2 Si at 2.44 Å, where P had 2 Si at 2.29 Å.", "At a charge of −1 the extra electrons spread widely from each of the search's usual starting structures that settled in PBEsol, whose conduction band lies too low. So three distorted starting structures were relaxed again at a k-point where that band lies 0.72 eV higher. None gave a settled structure with those electrons localised in the gap. A DX centre isn't ruled out.", "The remaining notes are on the crystal's structure and ground state.", "At its size, the gap in r²SCAN is typically 20 to 40% too narrow, by our tests, and can be under half the real one."]}, "run_times": {"this_property": ["Our DFT code, r²SCAN single point (26 atoms, 18 k-points): 10 s on 4 vCPUs (Intel Xeon 6975P-C).", "Our DFT code, HSE06 single point with band energies (26 atoms, 24 k-points, bands at 1 k-point): 2.7 min on 32 vCPUs (Intel Xeon).", "Our DFT code, r²SCAN single point with band energies (26 atoms, 32 k-points, bands at 4 k-points): 23 s on 4 vCPUs (Intel Xeon Platinum 8488C).", "Our DFT code, r²SCAN DFPT Γ-point phonons, permittivity and Born charges with their ground state (26 atoms, 60 k-points, further k-points of its own for the field's response): 5.7 min on 16 vCPUs (AMD EPYC).", "Our DFT code, r²SCAN DFPT Γ-point phonons with their ground state (26 atoms, 224 k-points): 13 s on one H100 GPU.", "pydefect, finite-size charge corrections, 10 runs: 2 to 3 s each on 4 vCPUs (AMD EPYC), summing to 25 s.", "Its runs, timed or not, include those on the perfect crystal, and any on an element, but not those behind its hull of competing phases."]}}